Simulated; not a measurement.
{"formula": "C15H13NiS4", "space_group": "P-1", "property": "band gap", "method": {"name": "HSE06, without phonons or spin–orbit coupling", "program": "dft", "known_error": "In our tests on 44 magnetic insulators of 3d metals, HSE06 missed the measured gap, mostly an edge of absorption, by 0.7 eV on average, and was usually too wide."}, "notes": ["HSE06 can open a false gap in a magnetic chalcogenide, pnictide or intermetallic compound of V, Cr, Fe, Co or Ni that is really a metal, or make a real gap far too wide: in one of our tests three times the measured one.", "Coordinates of k are in the reciprocal axes of the conventional cell.", "The remaining notes are on the crystal's structure and ground state.", "r²SCAN+rVV10 can choose the wrong magnetic order, or give one to a crystal that really has none."], "structure": {"cell": {"a": 8.692, "b": 9.082, "c": 10.209, "alpha": 86.88, "beta": 83.14, "gamma": 62.2}, "sites": [["Ni", "2i", 0.227, 0.2361, 0.2118], ["C", "2i", 0.0491, 0.0996, 0.7283], ["C", "2i", 0.0581, 0.6934, 0.9669], ["C", "2i", 0.0896, 0.2585, 0.9459], ["C", "2i", 0.1293, 0.8305, 0.3165], ["C", "2i", 0.1483, 0.8026, 0.451], ["C", "2i", 0.2116, 0.2946, 0.4084], ["C", "2i", 0.2721, 0.8001, 0.0808], ["C", "2i", 0.2801, 0.7826, 0.2265], ["C", "2i", 0.2958, 0.3765, 0.3303], ["C", "2i", 0.3124, 0.7277, 0.4966], ["C", "2i", 0.3174, 0.1184, 0.3922], ["C", "2i", 0.4467, 0.2521, 0.2596], ["C", "2i", 0.444, 0.7094, 0.2736], ["C", "2i", 0.4611, 0.092, 0.299], ["C", "2i", 0.461, 0.6814, 0.4073], ["H", "2i", 0.0682, 0.0165, 0.8127], ["H", "2i", 0.0324, 0.8406, 0.5213], ["H", "2i", 0.089, 0.355, 0.4703], ["H", "2i", 0.1497, 0.0308, 0.6486], ["H", "2i", 0.158, 0.9107, 0.0518], ["H", "2i", 0.2468, 0.509, 0.3189], ["H", "2i", 0.2886, 0.0222, 0.4367], ["H", "2i", 0.3232, 0.7048, 0.6013], ["H", "2i", 0.3891, 0.8044, 0.033], ["H", "2i", 0.4103, 0.3765, 0.5587], ["H", "2i", 0.4401, 0.3268, 0.7963], ["H", "2i", 0.4383, 0.0272, 0.7389], ["H", "2i", 0.4649, 0.7247, 0.8121], ["S", "2i", 0.0393, 0.6957, 0.7998], ["S", "2i", 0.0963, 0.268, 0.7737], ["S", "2i", 0.2713, 0.6176, 0.009], ["S", "2i", 0.2887, 0.1925, 0.0068]], "relaxed_in": "r²SCAN+rVV10", "starting_structure": "a measured one from the Crystallography Open Database"}, "values": {"band_gap_eV": 1.76, "gap_type": "indirect", "valence_top_at": "zone-boundary point k = (0.5, 0.5, 0.5)", "conduction_bottom_at": "Γ", "least_direct_gap_eV": 1.79, "least_direct_gap_at": "zone-boundary point k = (0.5, 0.5, 0.5)", "sizes_of_the_largest_moments_within_atomic_spheres_μB": {"Ni": 0.61}}, "ground_state": {"method": "r²SCAN+rVV10", "program": "dft", "energy_above_hull_meV_per_atom": 204, "band_gap_eV": 0.76, "magnetic_order": "antiferromagnetic"}, "notes_on_the_results": {"notes": ["The remaining notes are on the crystal's structure and ground state.", "Its volume ends 5% smaller than in the measured structure from which it began. The calculation leaves out thermal and zero-point expansion."]}, "run_times": {"this_property": ["HSE06 single point with band energies (66 atoms, 12 k-points, bands at 6 k-points, spin-polarised): 2.4 min on 32 vCPUs (Intel Xeon)."]}}